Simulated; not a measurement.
{"formula": "Se2S", "space_group": "C2", "property": "surface energy and band edges", "of": {"face": "(1 1 0)", "terminations": ["Se, with Se at 0.87 Å and S at 1.60 Å beneath it as cut", "S, with Se at 0.73 Å beneath it as cut"]}, "method": {"name": "r²SCAN+rVV10 on a slab", "program": "dft"}, "notes": ["The cut breaks no bond between nearest neighbours.", "The slab's two sides differ, so its energy and stress are their means, and any pair of numbers is in the order of the terminations.", "The slab is bare and stoichiometric. A learned potential (PET-OMat) chose its cut.", "The remaining notes are on the crystal's structure and ground state.", "The gap in r²SCAN+rVV10 is typically 20 to 30% too narrow, by our tests."], "caution": "Some of these results are doubtful; see the notes after them.", "values": {"mean_surface_energy_J_per_m2": null, "ionisation_energy_eV": null, "electron_affinity_eV": null}, "structure": {"cell": {"a": 7.288, "b": 4.448, "c": 4.824, "beta": 90.69}, "sites": [["Se", "4c", 0.1148, 0, 0.3256], ["S", "2a", 0, 0.6933, 0]], "relaxed_in": "r²SCAN+rVV10", "starting_structure": "a calculated one from the Alexandria database", "slab": {"atoms": 18, "thickness_A": 22.8, "surface_cell": {"a": 4.27, "b": 4.82, "gamma": 90.6}}}, "ground_state": {"method": "r²SCAN+rVV10", "program": "dft", "energy_above_hull_meV_per_atom": 35, "magnetic_order": "none"}, "notes_on_the_results": {"notes": ["As cut, the slab has an electric field inside, from a polar cut or from charge that passes between its sides, and it wasn't relaxed. Another termination of this face needn't have one. Such a field tilts a slab's levels, and makes its energy depend on its thickness. So its figures are unreliable, and none is given as a value."], "on_the_method": {"known_error": "None applies, since it gives no value."}}, "run_times": {"this_property": ["The learned potential PET-OMat, first guess at the structure, which DFT may not use (3 atoms): 10 s on 4 vCPUs (AMD EPYC).", "The learned potential PET-OMat, screening and relaxations of candidate slabs, 5 runs (at most 128 atoms): from 20 s (1 face) to 2.4 min (12 faces) on 16 vCPUs (AMD EPYC), summing to 5.2 min.", "r²SCAN+rVV10 single point, 12 runs: from 10 s (18 atoms, 25 k-points, cell with vacuum) to 89 s (42 atoms, 63 k-points, cell with vacuum) on 16 vCPUs (AMD EPYC), summing to 6.5 min.", "r²SCAN+rVV10 single point, 8 runs: from 7 s (3 atoms, 175 k-points) to 21 s (18 atoms, 25 k-points, cell with vacuum) on 4 vCPUs (AMD EPYC), summing to 88 s.", "r²SCAN+rVV10 relaxation in a fixed cell, 4 runs (cell with vacuum): from 8 s (12 atoms, 16 k-points, 5 steps) to 41 s (42 atoms, 6 k-points, 7 steps) on 16 vCPUs (AMD EPYC), summing to 93 s.", "r²SCAN+rVV10 single point with band energies, 2 runs (cell with vacuum): 21 s (18 atoms, 25 k-points, bands at 33 k-points) and 92 s (42 atoms, 20 k-points, bands at 20 k-points) on 16 vCPUs (AMD EPYC).", "r²SCAN+rVV10 single point with band energies, 2 runs (3 atoms, bands at 1 k-point): 5 s (90 k-points) and 7 s (180 k-points) on 4 vCPUs (AMD EPYC).", "HSE06 single point with band energies (3 atoms, 180 k-points, bands at 7 k-points): 19 s on 16 vCPUs (AMD EPYC).", "HSE06 single point, 2 runs (cell with vacuum): 14 s (12 atoms, 9 k-points) and 64 s (30 atoms, 6 k-points) on 16 vCPUs (AMD EPYC).", "Together these used 4.6 vCPU-hours.", "These runs were for 5 cuts of its faces together."]}}